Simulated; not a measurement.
{"formula": "AgInO2", "space_group": "R-3m", "property": "the band gap as a Kohn–Sham gap plus an explicit derivative discontinuity", "method": {"name": "the GLLB-SC potential, starting from the crystal as relaxed in r²SCAN", "program": "GPAW 26.7.0", "run_in": "GLLB-SC", "in_general": "Kuisma and colleagues' potential (2010) models exact exchange, and jumps when an electron is added. It runs self-consistently on the ground state's structure, in any antiferromagnetic order, without spin–orbit coupling. Against measured gaps (Tran and Blaha's list, 2017), at measured cells, ours err by 0.35 eV without bias for 29 common s–p semiconductors. They average 0.8 eV too high for 19 wide-gap insulators, and 0.9 too low for four copper(I) compounds. GPAW gives the levels and the discontinuity, and our own scripts find the band edges. Any check in JDFTx uses pseudopotentials from an atomic solver of our own, since it can't read GPAW's files."}, "values": {"band_gap_in_GLLB-SC_in_eV": 1.35, "excess_of_the_least_direct_gap_over_the_band_gap_in_GLLB-SC_in_eV": 0.68}, "structure": {"cell": {"a": 3.284, "c": 18.951}, "sites": [["Ag", "3a", 0, 0, 0], ["In", "3b", 0, 0, 0.5], ["O", "6c", 0, 0, 0.11]], "relaxed_in": "r²SCAN", "starting_structure": "a measured one from the Crystallography Open Database"}, "notes_on_the_results": {"notes": ["Band gap in GLLB-SC, by GPAW, on the structure that r²SCAN gave: 1.35 eV, indirect, from a point near k = (0.17, 0.42, 1) to Γ. The least direct gap is 2.02 eV, at Γ. Here k is in the reciprocal axes of the conventional cell.", "The Kohn–Sham levels lie 0.95 eV apart, and the derivative discontinuity raises the empty ones by 0.40 eV.", "Band gap in r²SCAN itself, by our DFT code in the ground state: 0.73 eV, indirect, from a point near k = (0.16, 0.42, 1) to Γ."]}, "run_times": {"this_calculation": ["GPAW, GLLB-SC ground state and band-edge search (4 atoms, 432 k-points): 90 s on 16 vCPUs (AMD EPYC)."]}}